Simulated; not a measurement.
{"formula": "CaMnIn4S8", "space_group": "R3m", "property": "altermagnetism and spin splitting", "method": {"name": "r²SCAN", "program": "dft", "known_error": "Its classing of a given order agreed with a second analysis for all 137 antiferromagnets in our tests, so it is as sure as the calculated order and structure."}, "notes": ["The remaining notes are on the crystal's structure and ground state.", "r²SCAN can give a metal moments that are too large, or that the real one lacks, and can choose the wrong order."], "caution": "The crystal's structure or ground state is in some doubt; see the notes after the results.", "values": {"is_altermagnet": false, "largest_spin_moment_within_a_sphere_μB": 4.34}, "structure": {"cell": {"a": 7.788, "c": 18.86}, "sites": [["Ca", "3a", 0, 0, 0], ["Mn", "3a", 0, 0, 0.376], ["In", "3a", 0, 0, 0.7606], ["In", "9b", 0.162, 0.838, 0.2148], ["S", "3a", 0, 0, 0.1398], ["S", "3a", 0, 0, 0.624], ["S", "9b", 0.1531, 0.8469, 0.4657], ["S", "9b", 0.1852, 0.8148, 0.9602]], "relaxed_in": "r²SCAN", "starting_structure": "a calculated one from the Alexandria database"}, "ground_state": {"method": "r²SCAN", "program": "dft", "energy_above_hull_meV_per_atom": 65, "magnetic_order": "antiferromagnetic"}, "notes_on_the_results": {"notes": ["In the calculated order, spins are opposed in 2/3 of the Mn–Mn pairs at 7.73 Å and in 2/3 at 7.79 Å. The real crystal's pattern can be another.", "It isn't an altermagnet, since a translation takes one spin's atoms to the other's, which makes the two spins' bands the same at every k-point. None of the orders that were searched is one.", "The remaining notes are on the crystal's structure and ground state.", "The ground state's bands, in r²SCAN, touch or overlap only slightly, and that functional can close a real gap."]}}